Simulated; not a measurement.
{"material": "amorphous SiO₂/largely crystalline HfO₂ with an oxide layer of 75% Pr and 25% P", "family": "dipole layers between amorphous silica and largely crystalline hafnia", "design": {"dopant": "Pr", "codopant": "P", "share": 25}, "added_cations_1e14_per_cm2": {"P": 1.81, "Pr": 5.44}, "method": "Learned potentials made this structure. NEP89 quenched the two films, and PET-MAD relaxed them, and then, with every mass set to 25 u, melted the middle of the stack at 5000 K, held it at 3200 K for 4.5 ps, cooled it to 1400 K in 9 ps and then to 100 K, and relaxed it. r²SCAN in our DFT code at 500 eV (PAW, Γ point, dipole correction) then relaxed it for up to 12 steps, towards 0.12 eV/Å. Atoms tagged 0 stayed where the potentials put them, and those tagged 2 moved as one body. The undoped stacks' and crystalline oxides' values were calculated beforehand in our DFT code, with the same PAW files. A threshold shift is the vacuum step of a blank, which is the same stack with a layer of HfO₂, less this stack's. The learned potential is poor for open 4f shells, so it melted La in place of Pr, and only the DFT relaxation tells the two apart. There Pr is trivalent, with its 4f electrons held in the core, so their levels are left out of the gap. In trials with P alone, no chain of bonds joined the silica to the hafnia in 3 of 16 cells. The shift of such a cell is that of two separate faces with the oxide between them, and not of a bonded gate stack.", "check_against_measurements": "This method missed its check: for six elements, differences between mean shifts were 0.32 V off, where 0.25 was allowed and predicting no change gives 0.44. That supports a large change's direction, and not its size. The other quantities are unchecked. No measured shift was compared for P. No measured shift was compared for Pr.", "limits": "There is no silicon channel, gate metal or fixed charge, and the layer was put at the interface by hand. The potentials have no explicit long-range electrostatics. PET-MAD's energies favour large dipoles more than r²SCAN's do, so it probably exaggerates differences between layers. The slab's free faces can set its gap. The melt's height is fixed by an assumed volume for each oxide, which the added thickness mostly repeats.", "note": "This is one small glass. Its step scatters from glass to glass by 0.6 to 1.2 V, depending on the layer, so only the mean of many is a prediction. A state's shares are as our DFT code divides it among the atoms, and another division would give other shares.", "caution": "Some of these results are doubtful; see the notes after them.", "zero_of_the_shifts": "The blank only adds HfO₂ to HfO₂, which should shift nothing, yet its vacuum step lies 0.26 ± 0.05 V from that of the stack with no layer, for an unknown cause. So the zero of these shifts is unsure by about that much, and those from the blank were mostly more negative than the measured ones.", "threshold_shift_of_all_cells_V": {"mean": -0.484, "standard_error": 0.085, "cells": 127, "mean_from_the_stack_with_no_layer": -0.223}, "r2SCAN": {"vacuum_step_hafnia_less_silica_eV": 0.331, "slab_gap_eV": 3.359, "highest_filled_state_shares": {"O": 0.95, "Si": 0.0, "Hf": 0.05, "Pr": 0.0, "P": 0.0}, "lowest_empty_state_shares": {"O": 0.59, "Si": 0.38, "Hf": 0.0, "Pr": 0.02, "P": 0.0}, "threshold_shift_V": -0.878, "largest_force_left_eV_per_angstrom": 0.084, "dopants": {"P": {"effective_coordination_number": 3.96, "oxygen_bond_angstrom": 1.542, "share_of_its_oxygens_on_Si": 0.12, "share_of_its_oxygens_on_Hf": 0.5}, "Pr": {"effective_coordination_number": 6.08, "oxygen_bond_angstrom": 2.437, "share_of_its_oxygens_on_Si": 0.42, "share_of_its_oxygens_on_Hf": 0.62}}, "Si_O_Si_bridges": 42, "oxygens_on_one_Si": 11, "O_O_bonds": 0}, "structure_from_the_learned_potentials": {"cell_angstrom": [10.5, 10.5, 30.0], "elements": "O O Si Si O O O O O Si O O O Si Si Si O O Si O Si O O Si O Si O Si O O O O O O O Si Si O Si O Si Si Si O O O Si Si O Si O O O O Si O O Si O O O O O O Si O O O O O Si O Hf O O O O Hf Hf Hf O O O O O Hf O Hf O Hf O O O O Hf Hf O O Hf O O O Hf Hf Hf O O O O Hf O O Hf O O Hf Hf O O O O O O O O Hf O Hf O O O O Hf O O O Hf Hf O Hf O O Hf O Pr Pr O O O O Pr O Pr P O O Pr O O Pr O P O O O O", "tags": "0101110001010011111010110011101101100000001000010100000110111011010100112212122211112121211122221212111212221122211211221221111211121221222112121111111111111111111111", "positions_angstrom": [[4.548, 9.423, 6.481], [9.982, 3.593, 9.447], [1.286, 8.733, 9.09], [0.697, 2.618, 9.884], [7.586, 3.62, 10.542], [3.368, 1.654, 11.377], [8.358, 1.677, 8.652], [8.595, 7.397, 7.945], [8.01, 4.345, 7.757], [4.167, 6.736, 10.427], [7.079, 8.586, 5.992], [0.274, 1.584, 11.055], [4.397, 6.359, 8.868], [4.321, 5.8, 7.372], [5.871, 8.459, 12.587], [2.504, 1.653, 12.789], [9.728, 9.994, 12.185], [6.507, 7.356, 13.684], [2.023, 8.118, 16.055], [0.946, 1.65, 8.634], [9.37, 7.237, 9.339], [2.76, 8.645, 8.403], [6.228, 1.376, 10.044], [8.514, 4.819, 11.169], [8.089, 6.135, 5.766], [7.242, 4.876, 6.412], [5.225, 7.638, 11.227], [6.287, 2.729, 11.002], [6.398, 2.388, 12.547], [6.336, 0.711, 5.51], [5.038, 9.456, 13.467], [2.893, 6.317, 11.186], [6.229, 2.314, 7.549], [7.172, 9.242, 11.988], [8.958, 3.667, 16.674], [0.662, 1.818, 7.023], [0.393, 9.435, 6.416], [3.767, 2.085, 8.483], [6.037, 2.273, 5.951], [2.039, 2.406, 6.447], [8.977, 3.139, 8.22], [6.831, 1.205, 8.55], [0.601, 0.066, 11.561], [0.237, 0.528, 6.117], [6.647, 10.227, 7.928], [4.456, 2.57, 5.81], [3.451, 2.866, 7.066], [8.711, 8.8, 11.824], [1.895, 8.942, 5.974], [3.566, 2.65, 10.065], [9.952, 2.892, 6.938], [6.951, 3.549, 5.44], [3.434, 4.455, 7.348], [9.718, 8.455, 5.822], [8.378, 7.651, 6.358], [4.888, 3.522, 10.482], [2.104, 3.425, 10.117], [3.227, 8.516, 6.829], [1.662, 0.259, 12.748], [8.442, 5.619, 14.64], [3.287, 1.627, 14.221], [3.613, 6.975, 6.501], [9.784, 4.475, 12.112], [7.413, 5.518, 12.178], [6.135, 9.835, 6.431], [8.93, 8.481, 10.268], [0.512, 7.299, 9.267], [1.399, 7.47, 14.73], [0.296, 9.447, 8.029], [5.799, 5.492, 6.806], [7.875, 6.457, 13.416], [1.282, 9.579, 10.46], [1.407, 0.076, 23.03], [5.242, 8.83, 22.551], [7.875, 7.199, 17.09], [0.039, 0.08, 24.503], [6.422, 7.028, 20.928], [9.244, 1.826, 24.131], [1.406, 7.076, 23.029], [9.244, 8.824, 24.133], [2.681, 1.722, 17.05], [6.07, 8.572, 18.684], [4.526, 0.458, 19.28], [1.095, 7.166, 20.824], [5.287, 7.079, 24.509], [1.804, 2.759, 15.324], [8.099, 0.076, 24.559], [2.999, 3.283, 18.499], [2.519, 1.826, 22.747], [10.007, 5.443, 20.332], [4.896, 5.903, 16.137], [7.741, 1.692, 15.321], [0.04, 7.079, 24.504], [8.099, 3.577, 24.558], [3.991, 8.825, 24.134], [6.656, 7.076, 23.036], [4.912, 2.97, 18.67], [10.492, 5.332, 22.546], [3.609, 10.424, 17.524], [7.767, 1.826, 22.747], [1.849, 2.508, 19.83], [6.35, 0.001, 20.922], [5.094, 5.45, 20.479], [1.406, 3.576, 23.03], [4.932, 9.036, 20.234], [8.098, 7.075, 24.56], [5.287, 0.078, 24.508], [7.768, 5.327, 22.746], [6.245, 3.606, 20.859], [6.083, 1.748, 19.92], [7.77, 8.826, 22.747], [5.288, 3.578, 24.51], [3.991, 5.326, 24.136], [1.278, 9.642, 16.607], [9.026, 7.383, 20.402], [3.992, 1.825, 24.136], [8.875, 1.652, 16.91], [3.94, 7.197, 20.588], [10.492, 8.831, 22.547], [5.241, 5.331, 22.552], [3.205, 8.854, 18.876], [0.039, 3.578, 24.502], [2.846, 3.577, 24.558], [0.119, 0.842, 18.173], [7.475, 1.939, 18.424], [7.485, 7.108, 19.099], [9.861, 3.488, 20.596], [6.656, 0.075, 23.036], [9.147, 0.195, 20.37], [3.347, 5.089, 19.416], [3.511, 8.727, 16.124], [2.847, 0.076, 24.558], [2.36, 6.924, 19.276], [10.492, 1.831, 22.545], [2.52, 8.827, 22.743], [1.179, 10.473, 20.946], [9.243, 5.326, 24.132], [6.655, 3.577, 23.036], [5.24, 1.832, 22.552], [0.077, 1.655, 20.369], [5.982, 5.767, 18.744], [2.846, 7.076, 24.557], [10.166, 9.069, 20.576], [2.519, 5.327, 22.745], [9.177, 3.279, 14.12], [10.01, 5.874, 16.82], [1.746, 7.086, 17.262], [5.29, 0.01, 16.514], [0.082, 1.878, 15.531], [2.996, 4.221, 16.52], [1.468, 5.642, 13.162], [8.878, 5.895, 10.03], [5.614, 1.175, 14.413], [4.179, 4.698, 15.547], [8.997, 7.528, 12.813], [10.498, 8.805, 18.534], [6.739, 4.14, 17.405], [1.557, 2.935, 13.16], [3.474, 4.915, 14.215], [5.9, 8.173, 16.229], [9.235, 10.022, 16.687], [0.016, 9.931, 17.502], [0.652, 4.478, 15.041], [5.2, 3.537, 15.506], [0.801, 5.419, 18.865], [8.598, 5.354, 18.876]]}, "structure_after_r2SCAN": {"cell_angstrom": [10.5, 10.5, 30.0], "elements": "O O Si Si O O O O O Si O O O Si Si Si O O Si O Si O O Si O Si O Si O O O O O O O Si Si O Si O Si Si Si O O O Si Si O Si O O O O Si O O Si O O O O O O Si O O O O O Si O Hf O O O O Hf Hf Hf O O O O O Hf O Hf O Hf O O O O Hf Hf O O Hf O O O Hf Hf Hf O O O O Hf O O Hf O O Hf Hf O O O O O O O O Hf O Hf O O O O Hf O O O Hf Hf O Hf O O Hf O Pr Pr O O O O Pr O Pr P O O Pr O O Pr O P O O O O", "tags": "0101110001010011111010110011101101100000001000010100000110111011010100112212122211112121211122221212111212221122211211221221111211121221222112121111111111111111111111", "positions_angstrom": [[4.548, 9.423, 6.481], [9.985, 3.583, 9.436], [1.286, 8.733, 9.09], [0.668, 2.587, 9.898], [7.531, 3.636, 10.38], [3.354, 1.554, 11.303], [8.358, 1.677, 8.652], [8.595, 7.397, 7.945], [8.01, 4.345, 7.757], [4.094, 6.726, 10.406], [7.079, 8.586, 5.992], [0.18, 1.511, 11.001], [4.397, 6.359, 8.868], [4.321, 5.8, 7.372], [5.786, 8.465, 12.491], [2.446, 1.599, 12.686], [9.672, 9.943, 12.199], [6.371, 7.325, 13.567], [1.796, 7.978, 15.701], [0.946, 1.65, 8.634], [9.375, 7.242, 9.334], [2.76, 8.645, 8.403], [6.207, 1.37, 10.029], [8.432, 4.819, 11.065], [8.089, 6.135, 5.766], [7.242, 4.876, 6.412], [5.127, 7.675, 11.158], [6.285, 2.742, 10.958], [6.529, 2.44, 12.494], [6.336, 0.711, 5.51], [4.939, 9.452, 13.361], [2.795, 6.292, 11.096], [6.229, 2.314, 7.549], [7.107, 9.238, 11.933], [8.728, 3.505, 16.415], [0.662, 1.818, 7.023], [0.393, 9.435, 6.416], [3.767, 2.085, 8.483], [6.037, 2.273, 5.951], [2.039, 2.406, 6.447], [8.977, 3.139, 8.22], [6.831, 1.205, 8.55], [0.528, 0.014, 11.553], [0.237, 0.528, 6.117], [6.647, 10.227, 7.928], [4.456, 2.57, 5.81], [3.451, 2.866, 7.066], [8.642, 8.77, 11.818], [1.895, 8.942, 5.974], [3.544, 2.621, 10.061], [9.952, 2.892, 6.938], [6.951, 3.549, 5.44], [3.434, 4.455, 7.348], [9.718, 8.455, 5.822], [8.378, 7.651, 6.358], [4.849, 3.497, 10.504], [2.08, 3.389, 10.132], [3.227, 8.516, 6.829], [1.617, 0.203, 12.704], [8.2, 5.47, 14.469], [3.188, 1.622, 14.115], [3.613, 6.975, 6.501], [9.654, 4.441, 12.036], [7.277, 5.55, 11.976], [6.135, 9.835, 6.431], [8.912, 8.467, 10.263], [0.512, 7.299, 9.267], [1.235, 7.386, 14.325], [0.296, 9.447, 8.029], [5.799, 5.492, 6.806], [7.714, 6.399, 13.287], [1.254, 9.556, 10.458], [1.149, -0.107, 22.65], [4.984, 8.647, 22.171], [7.682, 7.136, 16.768], [-0.219, -0.104, 24.123], [6.15, 6.884, 20.563], [8.986, 1.642, 23.75], [1.149, 6.893, 22.649], [8.986, 8.641, 23.753], [2.367, 1.591, 16.804], [5.774, 8.41, 18.326], [4.22, 0.292, 18.992], [0.836, 6.982, 20.447], [5.029, 6.896, 24.129], [1.557, 2.669, 15.113], [7.841, -0.108, 24.178], [2.751, 3.132, 18.211], [2.261, 1.643, 22.366], [9.739, 5.257, 19.973], [4.706, 5.826, 15.841], [7.547, 1.515, 15.098], [-0.218, 6.896, 24.123], [7.841, 3.393, 24.177], [3.734, 8.641, 23.754], [6.398, 6.893, 22.655], [4.651, 2.781, 18.346], [10.234, 5.148, 22.166], [3.324, 10.283, 17.22], [7.509, 1.643, 22.366], [1.587, 2.395, 19.564], [6.105, -0.2, 20.55], [4.828, 5.32, 20.12], [1.149, 3.393, 22.649], [4.649, 8.866, 19.896], [7.84, 6.892, 24.18], [5.03, -0.105, 24.127], [7.51, 5.144, 22.366], [5.99, 3.451, 20.485], [5.798, 1.571, 19.626], [7.512, 8.642, 22.367], [5.03, 3.395, 24.129], [3.733, 5.142, 23.755], [1.031, 9.482, 16.232], [8.764, 7.208, 20.051], [3.734, 1.642, 23.756], [8.668, 1.499, 16.684], [3.658, 7.037, 20.228], [10.235, 8.647, 22.166], [4.983, 5.148, 22.172], [2.916, 8.692, 18.524], [-0.219, 3.394, 24.121], [2.589, 3.394, 24.177], [-0.097, 0.639, 17.838], [7.232, 1.776, 18.147], [7.227, 6.974, 18.738], [9.546, 3.302, 20.183], [6.398, -0.108, 22.655], [8.903, -0.001, 19.986], [3.103, 4.948, 19.045], [3.277, 8.587, 15.812], [2.589, -0.108, 24.178], [2.095, 6.76, 18.899], [10.234, 1.648, 22.164], [2.262, 8.643, 22.363], [0.931, 10.29, 20.565], [8.985, 5.143, 23.751], [6.398, 3.393, 22.655], [4.983, 1.648, 22.171], [-0.182, 1.475, 20.025], [5.73, 5.637, 18.399], [2.588, 6.892, 24.176], [9.925, 8.879, 20.196], [2.261, 5.143, 22.364], [8.888, 3.176, 13.974], [9.722, 5.751, 16.545], [1.47, 6.912, 16.866], [5.022, -0.076, 16.247], [-0.154, 1.76, 15.259], [2.876, 4.071, 16.217], [1.321, 5.5, 12.962], [8.895, 5.874, 9.954], [5.46, 1.123, 14.256], [4.04, 4.594, 15.256], [8.871, 7.472, 12.777], [10.244, 8.602, 18.14], [6.517, 3.932, 17.202], [1.458, 2.864, 12.953], [3.366, 4.807, 13.911], [5.633, 8.077, 15.954], [9.002, 9.877, 16.316], [-0.227, 9.747, 17.132], [0.443, 4.374, 14.855], [5.117, 3.475, 15.226], [0.546, 5.23, 18.515], [8.324, 5.204, 18.516]]}, "notes_on_the_results": {"known_limit": "Where our DFT code holds a lanthanide's 4f shell in the core, it uses pslibrary's PAW files with an added f projector. That projector was set by agreement with VASP, so a repeat in VASP isn't wholly independent. "}, "run_times": ["melt and quench of 2 cells with the learned potential PET-MAD, 64 runs (166 atoms): 2,110 to 5,185 s each on 4 vCPUs (AMD EPYC, Intel Xeon).", "r²SCAN relaxation in our DFT code, 127 runs (166 atoms): 153 to 1,042 s each on 16 vCPUs (AMD EPYC, Intel Xeon).", "HSE06 single point in our DFT code, 4 runs (166 atoms): 473 to 722 s each on 16 vCPUs (AMD EPYC)."]}